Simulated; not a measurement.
{"series": "on α-cristobalite SiO₂(101) with 4.9 single silanols per nm²: first SiHCl₃ binds at O–H and loses Cl as HCl; and in this step the radical R takes a hydrogen from the grafted group's central atom", "what_changes": "the radical R", "about": "These values are gathered from the members' own records, and the series may have further members that aren't given here. A pair of members is compared in the methods that have both. The methods disagree on it if two put it in opposite orders, each by more than any stated margin, and it's otherwise too close to tell if one is within that margin. Signs are counted likewise. A percentage is null where the mean size is within the margin. Agreement between methods doesn't show that they're right.", "quantities": [{"quantity": "the barrier from the lowest earlier minimum on the surface to the saddle, in eV", "methods_and_checks": [{"for": ["H", "NH₂", "OH"], "about": "Plane-wave PAW DFT on slabs in VASP 6.6.1, with no zero-point terms. A learned potential proposed the structures, r²SCAN+rVV10 converged them, and any other method is a single point on those. This sort of step hasn't been checked against measurements. Where 17 of our saddles' energies from the gas were set against experiments, mostly for small molecules on silicon and metals, r²SCAN+rVV10 was off by 0.38 eV on average (70% of their mean size), and too low in 16. On the same structures the error was 0.30 eV (55%) in rev-vdW-DF2, 0.28 eV (51%) in RPBE. These checks, and any counts of repeated searches, are from calculations in our DFT code, another code. On our DFT code's structures for 81 cases, VASP's barriers and energies differed from that code's by a mean 0.016 eV in r²SCAN+rVV10 (1.4% of their mean size), by 0.009 eV or less in HSE06-D3(BJ) and RPBE (under 1%), and by 0.031 eV in rev-vdW-DF2 (3%). In the 38 quickest of 64 cases that were repeated whole, r²SCAN+rVV10's values differed by a median 0.013 eV (1%). But three of those searches ended with another path or site, and had values up to fourfold, or 1.5 eV, apart. RPBE has no dispersion term, so can put a state that dispersion binds, as it does a large adsorbed molecule, far too high. The methods' agreement is therefore also counted without it. A value “on a cluster” is a hybrid's on the slab, corrected to the named method on a cluster that is cut from it, and so isn't independent of that hybrid's."}, {"for": ["O"], "about": "Plane-wave PAW DFT on slabs in VASP 6.6.1, with no zero-point terms. A learned potential proposed the structures, r²SCAN+rVV10 converged them, and any other method is a single point on those. This sort of step hasn't been checked against measurements. Where 17 of our saddles' energies from the gas were set against experiments, mostly for small molecules on silicon and metals, r²SCAN+rVV10 was off by 0.38 eV on average (70% of their mean size), and too low in 16. On the same structures the error was 0.30 eV (55%) in rev-vdW-DF2, 0.28 eV (51%) in RPBE. These checks, and any counts of repeated searches, are from calculations in our DFT code, another code. On our DFT code's structures for 81 cases, VASP's barriers and energies differed from that code's by a mean 0.016 eV in r²SCAN+rVV10 (1.4% of their mean size), by 0.009 eV or less in HSE06-D3(BJ) and RPBE (under 1%), and by 0.031 eV in rev-vdW-DF2 (3%). In the 38 quickest of 64 cases that were repeated whole, r²SCAN+rVV10's values differed by a median 0.013 eV (1%). But three of those searches ended with another path or site, and had values up to fourfold, or 1.5 eV, apart. RPBE has no dispersion term, so can put a state that dispersion binds, as it does a large adsorbed molecule, far too high. The methods' agreement is therefore also counted without it."}], "members": [{"member": "H", "note": "Its radical was aimed by rule, with no wider search.", "r²SCAN+rVV10": 0.01, "CCSD(T) on a cluster": 0.2, "HSE06-D3(BJ)": 0.1, "rev-vdW-DF2": 0.0, "RPBE": 0.08, "ωB97M-V on a cluster": 0.18}, {"member": "NH₂", "note": "Its own record lists a doubt. Its radical was aimed by rule, with no wider search. It takes a hydrogen bond from an OH neither at the path's start nor at its top saddle.", "r²SCAN+rVV10": 0.08, "CCSD(T) on a cluster": 0.27, "HSE06-D3(BJ)": 0.1, "rev-vdW-DF2": -0.03, "RPBE": 0.07, "ωB97M-V on a cluster": 0.23}, {"member": "O", "note": "No path was found."}, {"member": "OH", "note": "Its own record lists a doubt. Its path starts with one bond already parted, for which no saddle was located. Its radical was aimed by rule, with no wider search. It takes a hydrogen bond from an OH neither at the path's start nor at its top saddle.", "r²SCAN+rVV10": 1.14, "CCSD(T) on a cluster": 1.44, "HSE06-D3(BJ)": 1.21, "rev-vdW-DF2": 0.93, "RPBE": 0.98, "ωB97M-V on a cluster": 1.32}], "agreement": {"margin": 0.03, "all methods but CCSD(T) on a cluster and RPBE and ωB97M-V on a cluster": {"on_each_member's_sign": {"agree": 1, "disagree": 0, "too_close_to_tell": 2}, "on_each_pair's_order": {"agree": 2, "disagree": 0, "too_close_to_tell": 1}}, "all methods": {"on_each_member's_sign": {"agree": 1, "disagree": 0, "too_close_to_tell": 2}, "on_each_pair's_order": {"agree": 2, "disagree": 0, "too_close_to_tell": 1}}, "HSE06-D3(BJ) against r²SCAN+rVV10": {"on_each_member's_sign": {"agree": 2, "disagree": 0, "too_close_to_tell": 1}, "on_each_pair's_order": {"agree": 2, "disagree": 0, "too_close_to_tell": 1}, "mean_difference": 0.06, "mean_absolute_difference_as_percent_of_the_mean_size": 14.6, "mean_absolute_difference_in_changes_between_members_as_percent_of_their_mean_size": 6.2}, "rev-vdW-DF2 against r²SCAN+rVV10": {"on_each_member's_sign": {"agree": 1, "disagree": 0, "too_close_to_tell": 2}, "on_each_pair's_order": {"agree": 2, "disagree": 0, "too_close_to_tell": 1}, "mean_difference": -0.11, "mean_absolute_difference_as_percent_of_the_mean_size": 26.8, "mean_absolute_difference_in_changes_between_members_as_percent_of_their_mean_size": 17.7}, "CCSD(T) on a cluster against r²SCAN+rVV10": {"on_each_member's_sign": {"agree": 2, "disagree": 0, "too_close_to_tell": 1}, "on_each_pair's_order": {"agree": 3, "disagree": 0}, "mean_difference": 0.227, "mean_absolute_difference_as_percent_of_the_mean_size": 55.3, "mean_absolute_difference_in_changes_between_members_as_percent_of_their_mean_size": 9.7}, "RPBE against r²SCAN+rVV10": {"on_each_member's_sign": {"agree": 2, "disagree": 0, "too_close_to_tell": 1}, "on_each_pair's_order": {"agree": 2, "disagree": 0, "too_close_to_tell": 1}, "mean_difference": -0.0333, "mean_absolute_difference_as_percent_of_the_mean_size": 19.5, "mean_absolute_difference_in_changes_between_members_as_percent_of_their_mean_size": 20.4}, "ωB97M-V on a cluster against r²SCAN+rVV10": {"on_each_member's_sign": {"agree": 2, "disagree": 0, "too_close_to_tell": 1}, "on_each_pair's_order": {"agree": 3, "disagree": 0}, "mean_difference": 0.167, "mean_absolute_difference_as_percent_of_the_mean_size": 40.7, "mean_absolute_difference_in_changes_between_members_as_percent_of_their_mean_size": 2.7}}}, {"quantity": "the largest rise on the whole way from the reactants to the products, any desorption included, in eV", "methods_and_checks": [{"for": ["H", "NH₂", "OH"], "about": "Plane-wave PAW DFT on slabs in VASP 6.6.1, with no zero-point terms. A learned potential proposed the structures, r²SCAN+rVV10 converged them, and any other method is a single point on those. This sort of step hasn't been checked against measurements. Where 17 of our saddles' energies from the gas were set against experiments, mostly for small molecules on silicon and metals, r²SCAN+rVV10 was off by 0.38 eV on average (70% of their mean size), and too low in 16. On the same structures the error was 0.30 eV (55%) in rev-vdW-DF2, 0.28 eV (51%) in RPBE. These checks, and any counts of repeated searches, are from calculations in our DFT code, another code. On our DFT code's structures for 81 cases, VASP's barriers and energies differed from that code's by a mean 0.016 eV in r²SCAN+rVV10 (1.4% of their mean size), by 0.009 eV or less in HSE06-D3(BJ) and RPBE (under 1%), and by 0.031 eV in rev-vdW-DF2 (3%). In the 38 quickest of 64 cases that were repeated whole, r²SCAN+rVV10's values differed by a median 0.013 eV (1%). But three of those searches ended with another path or site, and had values up to fourfold, or 1.5 eV, apart. RPBE has no dispersion term, so can put a state that dispersion binds, as it does a large adsorbed molecule, far too high. The methods' agreement is therefore also counted without it. A value “on a cluster” is a hybrid's on the slab, corrected to the named method on a cluster that is cut from it, and so isn't independent of that hybrid's."}, {"for": ["O"], "about": "Plane-wave PAW DFT on slabs in VASP 6.6.1, with no zero-point terms. A learned potential proposed the structures, r²SCAN+rVV10 converged them, and any other method is a single point on those. This sort of step hasn't been checked against measurements. Where 17 of our saddles' energies from the gas were set against experiments, mostly for small molecules on silicon and metals, r²SCAN+rVV10 was off by 0.38 eV on average (70% of their mean size), and too low in 16. On the same structures the error was 0.30 eV (55%) in rev-vdW-DF2, 0.28 eV (51%) in RPBE. These checks, and any counts of repeated searches, are from calculations in our DFT code, another code. On our DFT code's structures for 81 cases, VASP's barriers and energies differed from that code's by a mean 0.016 eV in r²SCAN+rVV10 (1.4% of their mean size), by 0.009 eV or less in HSE06-D3(BJ) and RPBE (under 1%), and by 0.031 eV in rev-vdW-DF2 (3%). In the 38 quickest of 64 cases that were repeated whole, r²SCAN+rVV10's values differed by a median 0.013 eV (1%). But three of those searches ended with another path or site, and had values up to fourfold, or 1.5 eV, apart. RPBE has no dispersion term, so can put a state that dispersion binds, as it does a large adsorbed molecule, far too high. The methods' agreement is therefore also counted without it."}], "members": [{"member": "H", "note": "Its radical was aimed by rule, with no wider search.", "r²SCAN+rVV10": 0.07, "CCSD(T) on a cluster": 0.2, "HSE06-D3(BJ)": 0.1, "rev-vdW-DF2": 0.08, "RPBE": 0.1, "ωB97M-V on a cluster": 0.21}, {"member": "NH₂", "note": "Its own record lists a doubt. Its radical was aimed by rule, with no wider search. It takes a hydrogen bond from an OH neither at the path's start nor at its top saddle.", "r²SCAN+rVV10": 0.11, "CCSD(T) on a cluster": 0.27, "HSE06-D3(BJ)": 0.1, "rev-vdW-DF2": 0.1, "RPBE": 0.07, "ωB97M-V on a cluster": 0.23}, {"member": "O", "note": "No path was found."}, {"member": "OH", "note": "Its own record lists a doubt. Its path starts with one bond already parted, for which no saddle was located. Its radical was aimed by rule, with no wider search. It takes a hydrogen bond from an OH neither at the path's start nor at its top saddle.", "r²SCAN+rVV10": 1.14, "CCSD(T) on a cluster": 1.44, "HSE06-D3(BJ)": 1.21, "rev-vdW-DF2": 0.93, "RPBE": 0.98, "ωB97M-V on a cluster": 1.32}], "agreement": {"margin": 0.03, "all methods but CCSD(T) on a cluster and RPBE and ωB97M-V on a cluster": {"on_each_member's_sign": {"agree": 3, "disagree": 0}, "on_each_pair's_order": {"agree": 2, "disagree": 0, "too_close_to_tell": 1}}, "all methods": {"on_each_member's_sign": {"agree": 3, "disagree": 0}, "on_each_pair's_order": {"agree": 2, "disagree": 0, "too_close_to_tell": 1}}, "HSE06-D3(BJ) against r²SCAN+rVV10": {"on_each_member's_sign": {"agree": 3, "disagree": 0}, "on_each_pair's_order": {"agree": 2, "disagree": 0, "too_close_to_tell": 1}, "mean_difference": 0.03, "mean_absolute_difference_as_percent_of_the_mean_size": 8.3, "mean_absolute_difference_in_changes_between_members_as_percent_of_their_mean_size": 7.5}, "rev-vdW-DF2 against r²SCAN+rVV10": {"on_each_member's_sign": {"agree": 3, "disagree": 0}, "on_each_pair's_order": {"agree": 2, "disagree": 0, "too_close_to_tell": 1}, "mean_difference": -0.07, "mean_absolute_difference_as_percent_of_the_mean_size": 17.4, "mean_absolute_difference_in_changes_between_members_as_percent_of_their_mean_size": 20.6}, "CCSD(T) on a cluster against r²SCAN+rVV10": {"on_each_member's_sign": {"agree": 3, "disagree": 0}, "on_each_pair's_order": {"agree": 3, "disagree": 0}, "mean_difference": 0.197, "mean_absolute_difference_as_percent_of_the_mean_size": 44.7, "mean_absolute_difference_in_changes_between_members_as_percent_of_their_mean_size": 15.9}, "RPBE against r²SCAN+rVV10": {"on_each_member's_sign": {"agree": 3, "disagree": 0}, "on_each_pair's_order": {"agree": 2, "disagree": 0, "too_close_to_tell": 1}, "mean_difference": -0.0567, "mean_absolute_difference_as_percent_of_the_mean_size": 17.4, "mean_absolute_difference_in_changes_between_members_as_percent_of_their_mean_size": 17.8}, "ωB97M-V on a cluster against r²SCAN+rVV10": {"on_each_member's_sign": {"agree": 3, "disagree": 0}, "on_each_pair's_order": {"agree": 2, "disagree": 0, "too_close_to_tell": 1}, "mean_difference": 0.147, "mean_absolute_difference_as_percent_of_the_mean_size": 33.3, "mean_absolute_difference_in_changes_between_members_as_percent_of_their_mean_size": 5.6}}}, {"quantity": "the saddle's energy from the gas, in eV", "methods_and_checks": [{"for": ["H", "NH₂", "OH"], "about": "Plane-wave PAW DFT on slabs in VASP 6.6.1, with no zero-point terms. A learned potential proposed the structures, r²SCAN+rVV10 converged them, and any other method is a single point on those. This sort of step hasn't been checked against measurements. Where 17 of our saddles' energies from the gas were set against experiments, mostly for small molecules on silicon and metals, r²SCAN+rVV10 was off by 0.38 eV on average (70% of their mean size), and too low in 16. On the same structures the error was 0.30 eV (55%) in rev-vdW-DF2, 0.28 eV (51%) in RPBE. These checks, and any counts of repeated searches, are from calculations in our DFT code, another code. On our DFT code's structures for 81 cases, VASP's barriers and energies differed from that code's by a mean 0.016 eV in r²SCAN+rVV10 (1.4% of their mean size), by 0.009 eV or less in HSE06-D3(BJ) and RPBE (under 1%), and by 0.031 eV in rev-vdW-DF2 (3%). In the 38 quickest of 64 cases that were repeated whole, r²SCAN+rVV10's values differed by a median 0.013 eV (1%). But three of those searches ended with another path or site, and had values up to fourfold, or 1.5 eV, apart. RPBE has no dispersion term, so can put a state that dispersion binds, as it does a large adsorbed molecule, far too high. The methods' agreement is therefore also counted without it. A value “on a cluster” is a hybrid's on the slab, corrected to the named method on a cluster that is cut from it, and so isn't independent of that hybrid's."}, {"for": ["O"], "about": "Plane-wave PAW DFT on slabs in VASP 6.6.1, with no zero-point terms. A learned potential proposed the structures, r²SCAN+rVV10 converged them, and any other method is a single point on those. This sort of step hasn't been checked against measurements. Where 17 of our saddles' energies from the gas were set against experiments, mostly for small molecules on silicon and metals, r²SCAN+rVV10 was off by 0.38 eV on average (70% of their mean size), and too low in 16. On the same structures the error was 0.30 eV (55%) in rev-vdW-DF2, 0.28 eV (51%) in RPBE. These checks, and any counts of repeated searches, are from calculations in our DFT code, another code. On our DFT code's structures for 81 cases, VASP's barriers and energies differed from that code's by a mean 0.016 eV in r²SCAN+rVV10 (1.4% of their mean size), by 0.009 eV or less in HSE06-D3(BJ) and RPBE (under 1%), and by 0.031 eV in rev-vdW-DF2 (3%). In the 38 quickest of 64 cases that were repeated whole, r²SCAN+rVV10's values differed by a median 0.013 eV (1%). But three of those searches ended with another path or site, and had values up to fourfold, or 1.5 eV, apart. RPBE has no dispersion term, so can put a state that dispersion binds, as it does a large adsorbed molecule, far too high. The methods' agreement is therefore also counted without it."}], "members": [{"member": "H", "note": "Its radical was aimed by rule, with no wider search.", "r²SCAN+rVV10": -0.02, "CCSD(T) on a cluster": 0.2, "HSE06-D3(BJ)": 0.09, "rev-vdW-DF2": -0.03, "RPBE": 0.1, "ωB97M-V on a cluster": 0.21}, {"member": "NH₂", "note": "Its own record lists a doubt. Its radical was aimed by rule, with no wider search. It takes a hydrogen bond from an OH neither at the path's start nor at its top saddle.", "r²SCAN+rVV10": 0.03, "CCSD(T) on a cluster": 0.24, "HSE06-D3(BJ)": 0.04, "rev-vdW-DF2": -0.1, "RPBE": 0.07, "ωB97M-V on a cluster": 0.19}, {"member": "O", "note": "No path was found."}, {"member": "OH", "note": "Its own record lists a doubt. Its path starts with one bond already parted, for which no saddle was located. Its radical was aimed by rule, with no wider search. It takes a hydrogen bond from an OH neither at the path's start nor at its top saddle.", "r²SCAN+rVV10": -0.52, "CCSD(T) on a cluster": -0.14, "HSE06-D3(BJ)": -0.39, "rev-vdW-DF2": -0.68, "RPBE": -0.34, "ωB97M-V on a cluster": -0.24}], "agreement": {"margin": 0.03, "all methods but CCSD(T) on a cluster and RPBE and ωB97M-V on a cluster": {"on_each_member's_sign": {"agree": 1, "disagree": 1, "too_close_to_tell": 1}, "on_each_pair's_order": {"agree": 2, "disagree": 1}}, "all methods": {"on_each_member's_sign": {"agree": 1, "disagree": 1, "too_close_to_tell": 1}, "on_each_pair's_order": {"agree": 2, "disagree": 1}}, "HSE06-D3(BJ) against r²SCAN+rVV10": {"on_each_member's_sign": {"agree": 1, "disagree": 0, "too_close_to_tell": 2}, "on_each_pair's_order": {"agree": 2, "disagree": 1}, "mean_difference": 0.0833, "mean_absolute_difference_as_percent_of_the_mean_size": 43.9, "mean_absolute_difference_in_changes_between_members_as_percent_of_their_mean_size": 21.8}, "rev-vdW-DF2 against r²SCAN+rVV10": {"on_each_member's_sign": {"agree": 1, "disagree": 0, "too_close_to_tell": 2}, "on_each_pair's_order": {"agree": 2, "disagree": 1}, "mean_difference": -0.1, "mean_absolute_difference_as_percent_of_the_mean_size": 52.6, "mean_absolute_difference_in_changes_between_members_as_percent_of_their_mean_size": 27.3}, "CCSD(T) on a cluster against r²SCAN+rVV10": {"on_each_member's_sign": {"agree": 1, "disagree": 0, "too_close_to_tell": 2}, "on_each_pair's_order": {"agree": 3, "disagree": 0}, "mean_difference": 0.27, "mean_absolute_difference_as_percent_of_the_mean_size": 142.1, "mean_absolute_difference_in_changes_between_members_as_percent_of_their_mean_size": 30.9}, "RPBE against r²SCAN+rVV10": {"on_each_member's_sign": {"agree": 1, "disagree": 0, "too_close_to_tell": 2}, "on_each_pair's_order": {"agree": 2, "disagree": 0, "too_close_to_tell": 1}, "mean_difference": 0.113, "mean_absolute_difference_as_percent_of_the_mean_size": 59.6, "mean_absolute_difference_in_changes_between_members_as_percent_of_their_mean_size": 25.5}, "ωB97M-V on a cluster against r²SCAN+rVV10": {"on_each_member's_sign": {"agree": 1, "disagree": 0, "too_close_to_tell": 2}, "on_each_pair's_order": {"agree": 2, "disagree": 0, "too_close_to_tell": 1}, "mean_difference": 0.223, "mean_absolute_difference_as_percent_of_the_mean_size": 117.5, "mean_absolute_difference_in_changes_between_members_as_percent_of_their_mean_size": 21.8}}}, {"quantity": "the adsorption energy, in eV", "methods_and_checks": ["Plane-wave PAW DFT on slabs in VASP 6.6.1, with no zero-point terms. A learned potential proposed the structures, r²SCAN+rVV10 converged them, and any other method is a single point on those. This sort of step hasn't been checked against measurements. Where 17 of our saddles' energies from the gas were set against experiments, mostly for small molecules on silicon and metals, r²SCAN+rVV10 was off by 0.38 eV on average (70% of their mean size), and too low in 16. On the same structures the error was 0.30 eV (55%) in rev-vdW-DF2, 0.28 eV (51%) in RPBE. These checks, and any counts of repeated searches, are from calculations in our DFT code, another code. On our DFT code's structures for 81 cases, VASP's barriers and energies differed from that code's by a mean 0.016 eV in r²SCAN+rVV10 (1.4% of their mean size), by 0.009 eV or less in HSE06-D3(BJ) and RPBE (under 1%), and by 0.031 eV in rev-vdW-DF2 (3%). In the 38 quickest of 64 cases that were repeated whole, r²SCAN+rVV10's values differed by a median 0.013 eV (1%). But three of those searches ended with another path or site, and had values up to fourfold, or 1.5 eV, apart. RPBE has no dispersion term, so can put a state that dispersion binds, as it does a large adsorbed molecule, far too high. The methods' agreement is therefore also counted without it. A value “on a cluster” is a hybrid's on the slab, corrected to the named method on a cluster that is cut from it, and so isn't independent of that hybrid's."], "members": [{"member": "H", "note": "Its radical was aimed by rule, with no wider search.", "r²SCAN+rVV10": -0.02, "CCSD(T) on a cluster": 0.0, "HSE06-D3(BJ)": -0.01, "rev-vdW-DF2": -0.03, "RPBE": 0.01, "ωB97M-V on a cluster": 0.02}, {"member": "NH₂", "note": "Its own record lists a doubt. Its radical was aimed by rule, with no wider search. It takes a hydrogen bond from an OH neither at the path's start nor at its top saddle.", "r²SCAN+rVV10": -0.05, "CCSD(T) on a cluster": -0.03, "HSE06-D3(BJ)": -0.06, "rev-vdW-DF2": -0.06, "RPBE": 0.0, "ωB97M-V on a cluster": -0.05}], "agreement": {"margin": 0.03, "all methods but CCSD(T) on a cluster and RPBE and ωB97M-V on a cluster": {"on_each_member's_sign": {"agree": 1, "disagree": 0, "too_close_to_tell": 1}, "on_each_pair's_order": {"agree": 0, "disagree": 0, "too_close_to_tell": 1}}, "all methods": {"on_each_member's_sign": {"agree": 0, "disagree": 0, "too_close_to_tell": 2}, "on_each_pair's_order": {"agree": 0, "disagree": 0, "too_close_to_tell": 1}}, "HSE06-D3(BJ) against r²SCAN+rVV10": {"on_each_member's_sign": {"agree": 1, "disagree": 0, "too_close_to_tell": 1}, "on_each_pair's_order": {"agree": 0, "disagree": 0, "too_close_to_tell": 1}, "mean_difference": 0.0, "mean_absolute_difference_as_percent_of_the_mean_size": 28.6, "mean_absolute_difference_in_changes_between_members_as_percent_of_their_mean_size": 66.7}, "rev-vdW-DF2 against r²SCAN+rVV10": {"on_each_member's_sign": {"agree": 1, "disagree": 0, "too_close_to_tell": 1}, "on_each_pair's_order": {"agree": 0, "disagree": 0, "too_close_to_tell": 1}, "mean_difference": -0.01, "mean_absolute_difference_as_percent_of_the_mean_size": 28.6, "mean_absolute_difference_in_changes_between_members_as_percent_of_their_mean_size": 0.0}, "CCSD(T) on a cluster against r²SCAN+rVV10": {"on_each_member's_sign": {"agree": 0, "disagree": 0, "too_close_to_tell": 2}, "on_each_pair's_order": {"agree": 0, "disagree": 0, "too_close_to_tell": 1}, "mean_difference": 0.02, "mean_absolute_difference_as_percent_of_the_mean_size": 57.1, "mean_absolute_difference_in_changes_between_members_as_percent_of_their_mean_size": 0.0}, "RPBE against r²SCAN+rVV10": {"on_each_member's_sign": {"agree": 0, "disagree": 0, "too_close_to_tell": 2}, "on_each_pair's_order": {"agree": 0, "disagree": 0, "too_close_to_tell": 1}, "mean_difference": 0.04, "mean_absolute_difference_as_percent_of_the_mean_size": 114.3, "mean_absolute_difference_in_changes_between_members_as_percent_of_their_mean_size": 66.7}, "ωB97M-V on a cluster against r²SCAN+rVV10": {"on_each_member's_sign": {"agree": 1, "disagree": 0, "too_close_to_tell": 1}, "on_each_pair's_order": {"agree": 0, "disagree": 0, "too_close_to_tell": 1}, "mean_difference": 0.02, "mean_absolute_difference_as_percent_of_the_mean_size": 57.1, "mean_absolute_difference_in_changes_between_members_as_percent_of_their_mean_size": 133.3}}}, {"quantity": "the reaction energy, in eV", "methods_and_checks": [{"for": ["H", "NH₂", "OH"], "about": "Plane-wave PAW DFT on slabs in VASP 6.6.1, with no zero-point terms. A learned potential proposed the structures, r²SCAN+rVV10 converged them, and any other method is a single point on those. This sort of step hasn't been checked against measurements. Where 17 of our saddles' energies from the gas were set against experiments, mostly for small molecules on silicon and metals, r²SCAN+rVV10 was off by 0.38 eV on average (70% of their mean size), and too low in 16. On the same structures the error was 0.30 eV (55%) in rev-vdW-DF2, 0.28 eV (51%) in RPBE. These checks, and any counts of repeated searches, are from calculations in our DFT code, another code. On our DFT code's structures for 81 cases, VASP's barriers and energies differed from that code's by a mean 0.016 eV in r²SCAN+rVV10 (1.4% of their mean size), by 0.009 eV or less in HSE06-D3(BJ) and RPBE (under 1%), and by 0.031 eV in rev-vdW-DF2 (3%). In the 38 quickest of 64 cases that were repeated whole, r²SCAN+rVV10's values differed by a median 0.013 eV (1%). But three of those searches ended with another path or site, and had values up to fourfold, or 1.5 eV, apart. RPBE has no dispersion term, so can put a state that dispersion binds, as it does a large adsorbed molecule, far too high. The methods' agreement is therefore also counted without it. A value “on a cluster” is a hybrid's on the slab, corrected to the named method on a cluster that is cut from it, and so isn't independent of that hybrid's."}, {"for": ["O"], "about": "Plane-wave PAW DFT on slabs in VASP 6.6.1, with no zero-point terms. A learned potential proposed the structures, r²SCAN+rVV10 converged them, and any other method is a single point on those. This sort of step hasn't been checked against measurements. Where 17 of our saddles' energies from the gas were set against experiments, mostly for small molecules on silicon and metals, r²SCAN+rVV10 was off by 0.38 eV on average (70% of their mean size), and too low in 16. On the same structures the error was 0.30 eV (55%) in rev-vdW-DF2, 0.28 eV (51%) in RPBE. These checks, and any counts of repeated searches, are from calculations in our DFT code, another code. On our DFT code's structures for 81 cases, VASP's barriers and energies differed from that code's by a mean 0.016 eV in r²SCAN+rVV10 (1.4% of their mean size), by 0.009 eV or less in HSE06-D3(BJ) and RPBE (under 1%), and by 0.031 eV in rev-vdW-DF2 (3%). In the 38 quickest of 64 cases that were repeated whole, r²SCAN+rVV10's values differed by a median 0.013 eV (1%). But three of those searches ended with another path or site, and had values up to fourfold, or 1.5 eV, apart. RPBE has no dispersion term, so can put a state that dispersion binds, as it does a large adsorbed molecule, far too high. The methods' agreement is therefore also counted without it."}], "members": [{"member": "H", "note": "Its radical was aimed by rule, with no wider search.", "r²SCAN+rVV10": -0.6, "CCSD(T) on a cluster": -0.44, "HSE06-D3(BJ)": -0.49, "rev-vdW-DF2": -0.75, "RPBE": -0.7, "ωB97M-V on a cluster": -0.41}, {"member": "NH₂", "note": "Its own record lists a doubt. Its radical was aimed by rule, with no wider search. It takes a hydrogen bond from an OH neither at the path's start nor at its top saddle.", "r²SCAN+rVV10": -0.74, "CCSD(T) on a cluster": -0.65, "HSE06-D3(BJ)": -0.82, "rev-vdW-DF2": -0.92, "RPBE": -0.9, "ωB97M-V on a cluster": -0.7}, {"member": "O", "note": "Its own record lists a doubt.", "r²SCAN+rVV10": -0.64, "HSE06-D3(BJ)": -0.55, "rev-vdW-DF2": -0.73, "RPBE": -0.74}, {"member": "OH", "note": "Its own record lists a doubt. Its radical was aimed by rule, with no wider search. It takes a hydrogen bond from an OH neither at the path's start nor at its top saddle.", "r²SCAN+rVV10": -1.2, "CCSD(T) on a cluster": -1.1, "HSE06-D3(BJ)": -1.23, "rev-vdW-DF2": -1.41, "RPBE": -1.36, "ωB97M-V on a cluster": -1.1}], "agreement": {"margin": 0.03, "all methods but CCSD(T) on a cluster and RPBE and ωB97M-V on a cluster": {"on_each_member's_sign": {"agree": 4, "disagree": 0}, "on_each_pair's_order": {"agree": 5, "disagree": 0, "too_close_to_tell": 1}}, "all methods": {"on_each_member's_sign": {"agree": 4, "disagree": 0}, "on_each_pair's_order": {"agree": 5, "disagree": 0, "too_close_to_tell": 1}}, "HSE06-D3(BJ) against r²SCAN+rVV10": {"on_each_member's_sign": {"agree": 4, "disagree": 0}, "on_each_pair's_order": {"agree": 6, "disagree": 0}, "mean_difference": 0.0225, "mean_absolute_difference_as_percent_of_the_mean_size": 9.7, "mean_absolute_difference_in_changes_between_members_as_percent_of_their_mean_size": 36.3}, "rev-vdW-DF2 against r²SCAN+rVV10": {"on_each_member's_sign": {"agree": 4, "disagree": 0}, "on_each_pair's_order": {"agree": 5, "disagree": 0, "too_close_to_tell": 1}, "mean_difference": -0.158, "mean_absolute_difference_as_percent_of_the_mean_size": 19.8, "mean_absolute_difference_in_changes_between_members_as_percent_of_their_mean_size": 20.5}, "RPBE against r²SCAN+rVV10": {"on_each_member's_sign": {"agree": 4, "disagree": 0}, "on_each_pair's_order": {"agree": 6, "disagree": 0}, "mean_difference": -0.13, "mean_absolute_difference_as_percent_of_the_mean_size": 16.4, "mean_absolute_difference_in_changes_between_members_as_percent_of_their_mean_size": 12.6}, "CCSD(T) on a cluster against r²SCAN+rVV10": {"on_each_member's_sign": {"agree": 3, "disagree": 0}, "on_each_pair's_order": {"agree": 3, "disagree": 0}, "mean_difference": 0.117, "mean_absolute_difference_as_percent_of_the_mean_size": 13.8, "mean_absolute_difference_in_changes_between_members_as_percent_of_their_mean_size": 11.7}, "ωB97M-V on a cluster against r²SCAN+rVV10": {"on_each_member's_sign": {"agree": 3, "disagree": 0}, "on_each_pair's_order": {"agree": 3, "disagree": 0}, "mean_difference": 0.11, "mean_absolute_difference_as_percent_of_the_mean_size": 13.0, "mean_absolute_difference_in_changes_between_members_as_percent_of_their_mean_size": 25.0}}}]}